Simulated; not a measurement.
{"formula": "CsTmZnSe3", "space_group": "Cmcm", "property": "Bader charges", "method": {"name": "r²SCAN+rVV10, with Bader's analysis of the density", "program": "our DFT code", "known_error": "In our tests on ten compounds of lanthanides with 4f in the core, our DFT code's charge on the lanthanide was 0.03 to 0.08 e higher than VASP's, and no other element's differed by more."}, "notes": ["A Bader charge is not an oxidation state: in a salt it's usually smaller, and in an alloy it also counts how the atoms share the space.", "Our own script averages the atoms' charges, and gives any maximum of the density on a bond between two like atoms of a non-metal or metalloid to those atoms.", "The remaining notes are on the crystal's structure and ground state.", "Tm is calculated as trivalent, with its 4f electrons held in the core, so their moment and levels are left out. Its PAW file is pslibrary's, regenerated with an added f projector that was set by agreement with VASP.", "Tm's empty 4f level may really lie below the conduction band, and narrow the gap.", "The gap in r²SCAN+rVV10 is usually too narrow, unless a real 4f level lies inside it."], "values": {"mean_charges_e": {"Cs": 0.81, "Tm": 1.91, "Zn": 0.73, "Se": -1.15}, "mean_basin_volumes_Å3": {"Cs": 37.0, "Tm": 14.9, "Zn": 14.0, "Se": 35.8}}, "structure": {"cell": {"a": 4.08, "b": 15.806, "c": 10.761}, "sites": [["Cs", "4c", 0, 0.2583, 0.25], ["Tm", "4a", 0, 0, 0], ["Zn", "4c", 0, 0.5407, 0.25], ["Se", "4c", 0, 0.946, 0.25], ["Se", "8f", 0, 0.3822, 0.5556]], "relaxed_in": "r²SCAN+rVV10", "starting_structure": "a measured one from the Crystallography Open Database"}, "ground_state": {"method": "r²SCAN+rVV10", "program": "our DFT code", "energy_above_hull_meV_per_atom": 0, "magnetic_order_without_4f_moments": "none"}, "run_times": {"this_property": ["Our DFT code, r²SCAN+rVV10 single point with Bader charges (12 atoms, 120 k-points): 38 s on 4 vCPUs (AMD EPYC)."]}}